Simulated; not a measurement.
{"formula": "Rb2HgPdCl6", "space_group": "I4/mmm", "property": "effective masses", "method": {"name": "r²SCAN+rVV10 without spin–orbit coupling or phonons, as the bare bands' conductivity masses, averaged over each edge's carriers at 300 K", "program": "The DFT code and BoltzTraP2 26.3.1"}, "notes": ["A carrier's mass is the harmonic mean over directions.", "The distance to the next band is the least at one k-point, among the states within 0.1 eV of the edge.", "Coordinates of k are in the reciprocal axes of the conventional cell."], "caution": "Some of these results are doubtful; see the notes after them.", "structure": {"cell": {"a": 7.3, "c": 10.451}, "sites": [["Rb", "4d", 0, 0.5, 0.25], ["Hg", "2a", 0, 0, 0], ["Pd", "2b", 0, 0, 0.5], ["Cl", "4e", 0, 0, 0.2266], ["Cl", "8h", 0.2752, 0.2752, 0]], "relaxed_in": "r²SCAN+rVV10", "starting_structure": "a calculated one, made by putting other elements into a structure from the Materials Project or the Crystallography Open Database and relaxing it with the learned potential PET-OMat"}, "values": {"electron_mass_mₑ": 0.6, "electron_masses_by_direction_mₑ": {"in the ab plane": 2.1, "along c": 0.25}, "electron_density_of_states_mass_mₑ": 1.7, "effective_density_of_conduction_states_at_300_K_per_cm3": 5.6e+19, "conduction_bottom_at": "zone-boundary point k = (0.5, 0.5, 0.5)", "distance_to_the_next_conduction_band_eV": 2.17, "hole_mass_mₑ": 0.96, "hole_masses_by_direction_mₑ": {"in the ab plane": 1.7, "along c": 0.52}, "hole_density_of_states_mass_mₑ": 1.9, "effective_density_of_valence_states_at_300_K_per_cm3": 6.5e+19, "valence_top_at": "near k = (0.03, 0.03, 0.25)", "distance_to_the_next_valence_band_eV": 0.75}, "ground_state": {"method": "r²SCAN+rVV10", "program": "dft", "energy_above_hull_meV_per_atom": 21, "magnetic_order": "none"}, "notes_on_the_results": {"notes": ["The gap of these bands, 0.89 eV, is well under HSE06's with spin–orbit coupling, 1.87, so a light band's mass is probably too light.", "The remaining notes are on the crystal's structure and ground state.", "In our tests on compounds of Rh, Ir, Pd, Pt or Au with oxygen or a halogen, so narrow a gap in r²SCAN+rVV10 was typically 45 to 65% narrower than HSE06's, which may itself be too wide."], "on_the_method": {"known_error": "These bands' gap is far from HSE06's, which our tests don't cover, and a light band's mass can then be off by a factor of two or more."}}, "run_times": {"this_property": ["r²SCAN+rVV10 single point with band energies, 2 runs (10 atoms, 75 k-points): 5 s (bands at 1 k-point) and 9 s (bands at 27 k-points) on 4 vCPUs (AMD EPYC).", "r²SCAN+rVV10 single point with band energies, 5 runs (10 atoms, 75 k-points): from 5 s (bands at 112 k-points) to 18 s (bands at 255 k-points) on 16 vCPUs (Intel Xeon), summing to 60 s.", "BoltzTraP2, band interpolation and Boltzmann transport (10 atoms, 2 bands, 507 irreducible k-points): 15 s on 4 vCPUs (AMD EPYC).", "Together these used 18 vCPU-minutes."]}}